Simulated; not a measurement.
{"formula": "Ba12CuAu5", "space_group": "C2/m", "property": "orbital make-up of the electronic states", "method": {"name": "r²SCAN+rVV10, with Löwdin's projections of the states", "program": "our DFT code", "known_error": "In our tests on 61 crystals, our DFT code and VASP agreed within 0.05 eV on a centre and 1 point on a share nine times in ten, but another choice of orbitals often changes a share by 10 to 60% of itself, and typically moves a centre by 0.1 eV, or by 0.3 for an early metal's d and 0.7 for a metal's p."}, "notes": ["Our DFT code projects the states on free atoms' orbitals, made orthogonal by Löwdin's method, and our own script averages over energy, so counts and shares are approximate.", "The values leave out spin–orbit coupling."], "caution": "Some of these results are doubtful; see the notes after them.", "structure": {"cell": {"a": 8.149, "b": 14.096, "c": 15.262, "beta": 100.33}, "sites": [["Ba", "4i", 0.1268, 0, 0.381], ["Ba", "4i", 0.2913, 0, 0.8823], ["Ba", "8j", 0.205, 0.1654, 0.1177], ["Ba", "8j", 0.1266, 0.3333, 0.3803], ["Cu", "2a", 0, 0, 0], ["Au", "2d", 0, 0.5, 0.5], ["Au", "4g", 0, 0.3333, 0], ["Au", "4h", 0, 0.1668, 0.5]], "relaxed_in": "r²SCAN+rVV10", "starting_structure": "a calculated one from the Alexandria database"}, "values": {"filled_shells": null, "shares_at_the_fermi_level_percent": null}, "ground_state": {"method": "r²SCAN+rVV10", "program": "our DFT code", "energy_above_hull_meV_per_atom": 34, "magnetic_order": "ferromagnetic", "kind_of_order_is_decided_in_this_method": false}, "notes_on_the_results": {"notes": ["A run for this analysis departs from the ground state's: a moment differs by 0.86 μB. So one of the two isn't converged, or they are in different states. For that reason its figures, which follow, don't count as the crystal's values. Filled states per atom, of the shells that this analysis covers, with their centre, and in brackets their mean energies around the 10% and the 90% mark: Ba 5p, 6.0 electrons at −14.57 eV (−14.74 to −14.45); Cu 3d, 9.9 electrons at −3.10 eV (−3.12 to −3.08); Au 5d, 9.8 electrons at −4.97 eV (−5.07 to −4.88). Energies are from the Fermi level, and states are counted down to −12 eV, or −17 for Ba 5p. A shell may have gaps between its marks, and a little weight in a distant band can pull either one far out.", "A run for this analysis departs from the ground state's: a moment differs by 0.86 μB. So one of the two isn't converged, or they are in different states. For that reason its figures, which follow, don't count as the crystal's values. States at the Fermi level, per eV and per atom of each element: Ba 5d 0.919, Cu 3d 0.020 and Au 5d 0.025. So the states there are 68% Ba 5d, 1% Au 5d and 31% in other orbitals. The d shell of Ba is wide enough to take in part of its neighbours' states, so its share can be too high. All the states, of both spins, per eV and atom: 0.904 at the Fermi level. Below it they average 0.771 over 0.3 eV and 0.629 over 1.5 eV, and above it 1.030 and 1.639. Within 1.5 eV of the Fermi level, and averaged over about 0.1 eV, that density is highest (2.52) at +0.90 eV, and stays above half of that from +0.43 to +1.38 eV. It is lowest (0.21) at the lower end of that range.", "The remaining notes are on the crystal's structure and ground state.", "The magnetic order is undecided, since no order with opposed spins was tried. DFT often gives a metal weak moments that the real one lacks, so this one's may not be real."]}, "run_times": {"this_property": ["Our DFT code, r²SCAN+rVV10 single point with density of states, 4 runs (18 atoms, 500-point k-mesh for the density of states, spin-polarised): from 6.6 min (75 k-points) to 32 min (256 k-points) on 16 vCPUs, summing to 63 min.", "Of these, the runs added for the analysis of the shells (methods run: r²SCAN+rVV10) used 10 vCPU-hours.", "Of these, the runs added for the analysis of the Fermi level (methods run: r²SCAN+rVV10) used 6.6 vCPU-hours.", "A calculation may also rest on runs that weren't added for it."]}}